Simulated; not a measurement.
{"formula": "Ba3SbO", "space_group": "Cmcm", "property": "Mössbauer parameters", "of": {"nucleus": "121Sb"}, "method": {"name": "r²SCAN+rVV10", "program": "dft", "known_error": "In our tests its isomer shifts missed 16 measured ones by 0.5 mm/s on average, and its quadrupole couplings missed 83 measured ones of various elements, three of them Sb's, by 10% in the median."}, "notes": ["The parameters are for atoms at rest. Velocities are for the γ ray of 37.13 keV. The coupling is eQVzz, for the ground level's tabulated quadrupole moment Q of −543 mb (Stone, IAEA, INDC(NDS)-0833, 2021).", "The isomer shift is against InSb, from the density at the nucleus by a straight line that is fitted to the measured shifts of 16 sites. In our tests that line put InSb itself at +0.47 mm/s, and not at zero. How well it ranks similar crystals hasn't been tested.", "Spin–orbit coupling is left out, which can move the gradients at and beside Sb. In our tests it moved some heavy elements' by next to nothing, and Bi's in Bi₂Se₃ by over half."], "values": {"sites": {"Sb": {"isomer_shift_mm_per_s": 1.19, "quadrupole_coupling_mm_per_s": 0.96, "Vzz_1e21_V_per_m2": -2.19, "asymmetry": 0.63, "Vzz_axis": "along c"}}}, "structure": {"cell": {"a": 5.256, "b": 27.023, "c": 5.255}, "sites": [["Ba", "4c", 0, 0.0815, 0.25], ["Ba", "4c", 0, 0.4158, 0.25], ["Ba", "4c", 0, 0.8039, 0.25], ["Sb", "4c", 0, 0.6706, 0.25], ["O", "4c", 0, 0.8989, 0.25]], "relaxed_in": "r²SCAN+rVV10", "starting_structure": "a calculated one from the Alexandria database"}, "ground_state": {"method": "r²SCAN+rVV10", "program": "dft", "energy_above_hull_meV_per_atom": 52, "magnetic_order": "none"}, "notes_on_the_results": {"notes": ["By Löwdin's projections, Sb's valence shell holds 1.53 s and 3.97 p electrons, of which the p orbital along the axis of Vzz holds 1.34 electrons, and the two across it 1.32 each on average. These counts move charge from anions to cations, so they compare only between sites with like neighbours, and to about 0.03 electron. In our tests an imbalance of under 0.2 electron followed the gradient poorly. In a few test crystals an s electron was worth about −19 mm/s of shift, and a p electron +1.", "The remaining notes are on the crystal's structure and ground state.", "The crystal's relaxation began in space group C2/m with 10 atoms in the primitive cell, and ended within 0.03 Å of the higher symmetry of space group Cmcm."]}, "run_times": {"this_property": ["r²SCAN+rVV10 single point with electric field gradients, 2 runs (10 atoms): 17 s (540 k-points) and 28 s (1,008 k-points) on 16 vCPUs (AMD EPYC).", "r²SCAN+rVV10 single point (10 atoms, 240 k-points): 38 s on 16 vCPUs (Intel Xeon).", "Together these used 22 vCPU-minutes."]}}